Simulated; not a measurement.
{"formula": "TbFe(CN)6·4H2O", "space_group": "Cmcm", "property": "refractive index and optical absorption", "method": {"name": "r²SCAN+rVV10 by independent particles, moved to HSE06's gap, without excitons, local fields, phonons or spin–orbit coupling", "program": "our DFT code", "known_error": "We have no test on magnets or with 4f electrons held in the core, and in our tests on 54 other crystals with direct gaps over 1.2 eV, it missed the refractive index measured below the gap by 3% on average."}, "notes": ["The onsets share the error of HSE06's gap. In our tests on 44 magnetic insulators of 3d metals, HSE06 missed the measured gap, mostly an edge of absorption, by 0.7 eV on average, and was usually too wide.", "Coordinates of k are in the reciprocal axes of the conventional cell.", "The remaining notes are on the crystal's structure and ground state.", "Tb is calculated as trivalent, with its 4f electrons held in the core, so their moment and levels are left out. Its PAW file is pslibrary's, regenerated with an added f projector that was set by agreement with VASP.", "Tb's filled 4f level can really lie above the anions' bands, and narrow the gap greatly.", "Without a U, the gap in r²SCAN+rVV10 of a compound with moments on an open d shell can be several times too narrow.", "r²SCAN+rVV10 can choose the wrong magnetic order, or give one to a crystal that really has none."], "caution": "Some of these results are doubtful; see the notes after them.", "values": {"refractive_index_at_long_wavelengths": 1.65, "electronic_permittivity": 2.74, "refractive_index_at_589_nm": 1.68, "refractive_index_at_589_nm_by_polarisation": {"along a": 1.7, "along b": 1.67, "along c": 1.67}, "birefringence_at_long_wavelengths": 0.017, "birefringence_at_589_nm": 0.023, "abbe_number": 31, "onset_of_direct_absorption_at_1_per_μm_eV": 3.1, "onset_above_band_gap_eV": 0.21, "onset_of_direct_absorption_at_10_per_μm_eV": 4.63, "direct_absorption_at_589_nm_per_μm": 0, "efficiency_of_an_ideal_solar_cell_0.5_μm_thick_by_direct_absorption_percent": 1.6}, "structure": {"cell": {"a": 7.35, "b": 12.605, "c": 13.34}, "sites": [["Tb", "4c", 0, 0.3208, 0.25], ["Fe", "4a", 0, 0, 0], ["C", "8f", 0, 0.1387, 0.0544], ["C", "16h", 0.186, 0.0461, 0.589], ["O", "8f", 0, 0.3466, 0.6028], ["O", "8g", 0.2466, 0.7094, 0.25], ["N", "8f", 0, 0.2233, 0.0893], ["N", "16h", 0.1988, 0.4244, 0.1415], ["H", "8f", 0, 0.3158, 0.5358], ["H", "8f", 0, 0.4228, 0.5943], ["H", "16h", 0.1731, 0.3079, 0.691]], "relaxed_in": "r²SCAN+rVV10", "starting_structure": "a calculated one from the Open Quantum Materials Database"}, "ground_state": {"method": "r²SCAN+rVV10", "program": "our DFT code", "energy_above_hull_meV_per_atom": 261, "magnetic_order_without_4f_moments": "antiferromagnetic", "kind_of_order_is_decided_in_this_method": false}, "notes_on_the_results": {"notes": ["Every transition is moved up by 2.14 eV, which makes the least direct gap 3.00 eV, as in HSE06. The band gap in HSE06 is 2.89 eV, and without phonons nothing is absorbed between the two.", "The transition across r²SCAN+rVV10's least direct gap, at the zone-boundary point k = (0, 1, 0), is forbidden or nearly so: its Kane energy 2|p|²/m is under 0.01 eV. No transition at that point up to 3.0 eV higher has a mean Kane energy of 1 eV.", "Some polarisation reaches 1 per μm at 3.04 eV, and each has done so by 4.43 eV. But they don't all reach it at once until 4.65 eV. By axis, it is first reached at 3.04 eV along a, 3.09 eV along b and 4.43 eV along c.", "Up to 10 eV, the mean ε₂, smoothed by 0.1 eV, has 5 peaks, of which the lowest in energy and the most prominent are 0.20 at 3.2 eV, 0.84 at 4.7 eV, 0.75 at 5.6 eV and 2.7 at 8.2 eV.", "Sunlight (AM1.5G) offers 2.5 mA/cm² above the band gap of 2.89 eV, of which a film 500 nm thick on a mirror, with no reflection at its front, absorbs 0.7 by direct transitions. With only the radiative loss of a perfect absorber with that gap, a film's efficiency would be 1.6%. That is as uncertain as the absorption near the edge.", "The shift exceeds the gap that it corrects, so the strength of the absorption near the edge is uncertain. Where that absorption is strong, the index is uncertain too, even at long wavelengths. In a magnet one shift for all transitions is crude, and those within an ion's own shell, which colour many such crystals, are missing. The 4f electrons of Tb are held in the core, so every transition from or to them is missing, and the real crystal can absorb light below these onsets.", "The remaining notes are on the crystal's structure and ground state.", "The magnetic order is undecided, since the lowest states are too close to rank with confidence.", "The gap depends on the order: in r²SCAN+rVV10 and on the same k-points, another state, with a net moment of 1.0 μB per formula unit, has a gap that is 0.12 eV narrower."]}, "run_times": {"this_property": ["Our DFT code, HSE06 single point with band energies (52 atoms, 18 k-points, bands at 5 k-points, spin-polarised): 11 min on 32 vCPUs (AMD EPYC).", "Our DFT code, r²SCAN+rVV10 single point with independent-particle optics (52 atoms, 75 k-points, 273 bands, k·p interpolation between the k-points, spin-polarised): 2.5 min on 16 vCPUs (AMD EPYC).", "Our DFT code, r²SCAN+rVV10 single point with independent-particle optics (52 atoms, 75 k-points, 1 k-point for the optics, 84 empty bands, spin-polarised): 2.5 min on 16 vCPUs (AMD EPYC).", "Together these used 7.3 vCPU-hours."]}}